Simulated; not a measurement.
{"material": "amorphous SiO₂/largely crystalline HfO₂ with an oxide layer of Tm, at 3.6×10¹⁴ cations/cm²", "family": "thinner and thicker dipole layers between amorphous silica and largely crystalline hafnia", "design": {"dopant": "Tm", "codopant": null, "share": 50, "cations": 4}, "added_cations_1e14_per_cm2": {"Tm": 3.63}, "method": "Learned potentials made this structure. NEP89 quenched the two films, and PET-MAD relaxed them, and then, with every mass set to 25 u, melted the middle of the stack at 5000 K, held it at 3200 K for 4.5 ps, cooled it to 1400 K in 9 ps and then to 100 K, and relaxed it. r²SCAN in our DFT code at 500 eV (PAW, Γ point, dipole correction) then relaxed it for up to 12 steps, towards 0.12 eV/Å. Atoms tagged 0 stayed where the potentials put them, and those tagged 2 moved as one body. The undoped stacks' and crystalline oxides' values were calculated beforehand in our DFT code, with the same PAW files. A threshold shift is the vacuum step of a blank, which is the same stack with a layer of HfO₂, less this stack's. The learned potential is poor for open 4f shells, so it melted Lu in place of Tm, and only the DFT relaxation tells the two apart. There Tm is trivalent, with its 4f electrons held in the core, so their levels are left out of the gap. The blank's layer has as many cations as this one. What HSE06 adds to the blank is taken from a blank with eight. No cell was tested for whether bonds still join the silica to the hafnia.", "check_against_measurements": "At this dose the method failed its check. With La, Al and Y, mean shifts from the blank were 0.165 V off, where predicting no shift gives 0.166, though the three came out in the measured order. From the stack with no layer, which wasn't the check's zero, they were 0.05 V off. The measured values were interpolated or scaled from other doses, and the other elements and quantities are unchecked at this one. No measured shift was compared for Tm.", "limits": "There is no silicon channel, gate metal or fixed charge, and the layer was put at the interface by hand. The potentials have no explicit long-range electrostatics. PET-MAD's energies favour large dipoles more than r²SCAN's do, so it probably exaggerates differences between layers. The slab's free faces can set its gap. The melt's height is fixed by an assumed volume for each oxide, which the added thickness mostly repeats.", "note": "This is one small glass. Its step scatters from glass to glass by 0.6 to 1.2 V, depending on the layer, so only the mean of many is a prediction. A state's shares are as our DFT code divides it among the atoms, and another division would give other shares.", "caution": "Some of these results are doubtful; see the notes after them.", "zero_of_the_shifts": "The blank only adds HfO₂ to HfO₂, which should shift nothing, yet its vacuum step lies 0.21 ± 0.05 V from that of the stack with no layer, for an unknown cause. So the zero of these shifts is unsure by about that much, and those from the blank were mostly more negative than the measured ones. This layer's mean shift is negative from the blank and positive from the stack with no layer, so the calculation doesn't show which way it moves a threshold.", "threshold_shift_of_all_cells_V": {"mean": -0.012, "standard_error": 0.068, "cells": 128, "mean_from_the_stack_with_no_layer": 0.201}, "r2SCAN": {"vacuum_step_hafnia_less_silica_eV": -1.817, "slab_gap_eV": 4.129, "highest_filled_state_shares": {"O": 0.95, "Si": 0.04, "Hf": 0.0, "Tm": 0.01}, "lowest_empty_state_shares": {"O": 0.43, "Si": 0.0, "Hf": 0.56, "Tm": 0.01}, "threshold_shift_V": 0.735, "largest_force_left_eV_per_angstrom": 0.085, "dopants": {"Tm": {"effective_coordination_number": 4.64, "oxygen_bond_angstrom": 2.164, "share_of_its_oxygens_on_Si": 0.44, "share_of_its_oxygens_on_Hf": 0.67}}, "Si_O_Si_bridges": 42, "oxygens_on_one_Si": 12, "O_O_bonds": 0}, "structure_from_the_learned_potentials": {"cell_angstrom": [10.5, 10.5, 28.0], "elements": "O O Si Si Si Si O Si O O O Si O O O O O O O O Si Si Si Si O O O O O O O Si O O O O O O Si O Si O O O Si Si Si Si O O Si Si Si O O O Si O O O O O O Si Si Si O O O O O O Hf O O O Hf O Hf O O Hf Hf O Hf O O O O Hf O Hf Hf O O O O O O O O O O O O O O O O Hf O O Hf Hf O Hf O O O O Hf Hf Hf O Hf Hf Hf Hf O O O O O O Hf O O O O Hf Hf O O Hf Tm Tm Tm O Tm O O O O O", "tags": "0100001111100111010100100100001000100110110110111110111110110001001100001121112222212221222111221122212121111112122221121212122112112221121121211111111111", "positions_angstrom": [[1.488, 1.186, 7.016], [3.687, 1.202, 10.247], [5.208, 3.607, 6.36], [2.001, 6.512, 8.581], [0.108, 1.765, 7.71], [2.524, 10.424, 6.79], [0.225, 3.5, 11.536], [6.858, 2.311, 10.789], [1.272, 1.136, 11.725], [4.21, 7.286, 12.276], [7.158, 0.894, 10.064], [10.142, 4.735, 8.01], [2.964, 9.984, 8.309], [7.554, 8.804, 10.833], [1.302, 9.615, 10.113], [9.585, 10.361, 11.187], [0.076, 7.246, 5.216], [5.638, 8.203, 14.997], [6.92, 10.474, 6.228], [5.27, 9.509, 9.862], [5.449, 0.636, 6.562], [6.545, 5.991, 6.501], [4.551, 5.733, 11.855], [3.738, 6.014, 6.225], [5.057, 3.62, 7.976], [6.579, 3.618, 9.855], [7.717, 6.801, 5.746], [5.443, 2.107, 5.883], [2.614, 6.814, 5.392], [1.752, 9.341, 5.858], [2.128, 7.115, 10.057], [5.653, 4.68, 9.039], [9.348, 0.839, 7.201], [1.266, 7.563, 7.584], [8.513, 8.141, 15.616], [9.539, 5.99, 7.19], [3.376, 6.123, 7.81], [3.946, 9.959, 12.921], [9.308, 4.084, 10.952], [9.103, 8.836, 6.331], [3.37, 8.479, 13.001], [0.22, 1.486, 9.315], [10.342, 3.314, 7.23], [9.988, 1.802, 13.606], [2.982, 3.994, 13.859], [9.23, 7.217, 6.145], [0.452, 0.414, 10.514], [9.018, 8.852, 11.487], [4.723, 5.402, 10.226], [9.291, 4.342, 9.348], [0.615, 2.353, 12.598], [4.172, 0.146, 9.187], [1.239, 8.188, 10.88], [8.282, 2.843, 11.455], [8.823, 5.272, 11.863], [1.867, 8.346, 12.354], [9.053, 7.465, 14.222], [7.96, 9.428, 8.425], [10.159, 7.812, 10.936], [5.817, 2.199, 12.0], [6.523, 4.466, 5.934], [3.907, 4.44, 5.797], [3.986, 0.092, 6.042], [6.9, 9.805, 9.715], [1.427, 7.761, 5.968], [8.323, 10.082, 6.999], [5.846, 5.277, 12.632], [3.294, 4.859, 12.522], [5.176, 6.732, 6.034], [1.083, 5.178, 8.621], [6.45, 5.825, 8.152], [5.37, 0.556, 8.182], [4.335, 8.892, 16.257], [3.388, 6.47, 16.808], [7.612, 4.287, 20.962], [8.862, 8.575, 13.069], [1.579, 7.023, 15.544], [9.401, 5.635, 19.154], [7.613, 8.068, 22.34], [0.618, 6.821, 20.759], [4.113, 4.293, 20.971], [5.863, 5.404, 21.245], [4.111, 8.071, 22.346], [3.727, 8.706, 18.199], [5.863, 0.159, 21.253], [0.613, 4.292, 20.971], [9.362, 1.522, 22.733], [5.856, 5.717, 19.182], [2.362, 1.527, 22.74], [4.112, 2.823, 22.364], [5.863, 1.524, 22.731], [9.079, 1.877, 15.365], [7.599, 6.789, 18.675], [0.959, 3.448, 17.98], [2.363, 9.219, 22.777], [2.362, 3.971, 22.784], [2.339, 4.846, 15.095], [9.572, 3.709, 15.607], [9.359, 3.967, 22.782], [0.615, 9.546, 20.961], [4.105, 1.574, 20.778], [5.718, 4.976, 15.675], [2.361, 6.777, 22.724], [4.435, 0.341, 16.523], [7.611, 1.569, 20.776], [9.412, 0.301, 19.072], [3.698, 3.022, 17.238], [7.973, 0.589, 16.695], [0.667, 5.766, 16.983], [5.531, 3.076, 15.835], [3.009, 8.248, 14.665], [4.101, 6.822, 20.76], [6.7, 6.708, 15.657], [0.614, 8.069, 22.345], [5.865, 9.215, 22.772], [2.363, 0.165, 21.258], [7.613, 9.542, 20.954], [2.324, 0.783, 18.907], [6.042, 7.628, 17.503], [4.111, 9.546, 20.961], [9.583, 4.449, 17.419], [0.612, 2.822, 22.365], [4.242, 1.234, 18.285], [9.364, 6.772, 22.713], [0.478, 1.568, 18.521], [9.363, 5.403, 21.245], [2.362, 5.409, 21.249], [4.243, 6.882, 18.642], [6.061, 2.439, 17.726], [5.866, 3.969, 22.783], [5.859, 0.294, 19.136], [0.057, 0.967, 16.632], [5.861, 6.775, 22.711], [0.614, 1.574, 20.778], [7.612, 2.82, 22.361], [2.52, 5.666, 19.048], [9.073, 8.152, 18.532], [9.361, 9.212, 22.77], [7.205, 2.623, 14.826], [7.556, 1.335, 18.526], [9.364, 0.159, 21.254], [0.897, 8.363, 16.841], [7.611, 6.816, 20.757], [2.462, 4.568, 17.248], [7.498, 4.315, 13.184], [0.475, 7.158, 18.65], [3.882, 1.414, 12.297], [0.087, 6.993, 14.31], [9.466, 9.514, 16.977], [8.989, 2.779, 18.33], [8.022, 6.193, 14.194], [4.212, 3.0, 14.28], [7.981, 5.693, 17.054], [1.982, 2.792, 13.366]]}, "structure_after_r2SCAN": {"cell_angstrom": [10.5, 10.5, 28.0], "elements": "O O Si Si Si Si O Si O O O Si O O O O O O O O Si Si Si Si O O O O O O O Si O O O O O O Si O Si O O O Si Si Si Si O O Si Si Si O O O Si O O O O O O Si Si Si O O O O O O Hf O O O Hf O Hf O O Hf Hf O Hf O O O O Hf O Hf Hf O O O O O O O O O O O O O O O O Hf O O Hf Hf O Hf O O O O Hf Hf Hf O Hf Hf Hf Hf O O O O O O Hf O O O O Hf Hf O O Hf Tm Tm Tm O Tm O O O O O", "tags": "0100001111100111010100100100001000100110110110111110111110110001001100001121112222212221222111221122212121111112122221121212122112112221121121211111111111", "positions_angstrom": [[1.488, 1.186, 7.016], [3.709, 1.249, 10.209], [5.208, 3.607, 6.36], [2.001, 6.512, 8.581], [0.108, 1.765, 7.71], [2.524, 10.424, 6.79], [0.32, 3.579, 11.486], [6.932, 2.353, 10.776], [1.356, 1.216, 11.71], [4.293, 7.397, 12.162], [7.189, 0.936, 10.041], [10.142, 4.735, 8.01], [2.964, 9.984, 8.309], [7.589, 8.88, 10.85], [1.344, 9.683, 10.099], [9.636, 10.454, 11.175], [0.076, 7.246, 5.216], [5.811, 8.344, 14.968], [6.92, 10.474, 6.228], [5.281, 9.537, 9.884], [5.449, 0.636, 6.562], [6.545, 5.991, 6.501], [4.628, 5.835, 11.795], [3.738, 6.014, 6.225], [5.057, 3.62, 7.976], [6.613, 3.647, 9.844], [7.717, 6.801, 5.746], [5.443, 2.107, 5.883], [2.614, 6.814, 5.392], [1.752, 9.341, 5.858], [2.139, 7.145, 10.044], [5.653, 4.68, 9.039], [9.348, 0.839, 7.201], [1.266, 7.563, 7.584], [8.723, 8.255, 15.577], [9.539, 5.99, 7.19], [3.376, 6.123, 7.81], [4.04, 10.061, 12.824], [9.38, 4.129, 10.928], [9.103, 8.836, 6.331], [3.464, 8.585, 12.886], [0.249, 1.545, 9.316], [10.342, 3.314, 7.23], [10.115, 1.92, 13.578], [3.125, 4.099, 13.831], [9.23, 7.217, 6.145], [0.511, 0.487, 10.51], [9.068, 8.948, 11.462], [4.727, 5.424, 10.194], [9.287, 4.354, 9.335], [0.733, 2.46, 12.56], [4.172, 0.146, 9.187], [1.274, 8.249, 10.846], [8.357, 2.896, 11.434], [8.917, 5.333, 11.827], [1.939, 8.436, 12.305], [9.207, 7.572, 14.171], [7.96, 9.428, 8.425], [10.193, 7.894, 10.907], [5.9, 2.272, 11.996], [6.523, 4.466, 5.934], [3.907, 4.44, 5.797], [3.986, 0.092, 6.042], [6.913, 9.844, 9.712], [1.427, 7.761, 5.968], [8.323, 10.082, 6.999], [5.942, 5.416, 12.556], [3.39, 4.973, 12.5], [5.176, 6.732, 6.034], [1.083, 5.178, 8.621], [6.45, 5.825, 8.152], [5.37, 0.556, 8.182], [4.459, 9.069, 16.124], [3.658, 6.699, 16.72], [7.932, 4.498, 20.872], [8.975, 8.699, 13.05], [1.768, 7.129, 15.414], [9.724, 5.834, 19.066], [7.933, 8.279, 22.25], [0.937, 7.032, 20.669], [4.432, 4.504, 20.881], [6.183, 5.615, 21.155], [4.431, 8.282, 22.256], [4.051, 8.926, 18.12], [6.183, 0.371, 21.163], [0.932, 4.503, 20.881], [9.682, 1.733, 22.643], [6.168, 5.909, 19.105], [2.681, 1.738, 22.651], [4.432, 3.034, 22.274], [6.183, 1.735, 22.641], [9.294, 2.085, 15.354], [7.92, 6.981, 18.588], [1.239, 3.632, 17.912], [2.683, 9.43, 22.687], [2.682, 4.183, 22.694], [2.543, 4.98, 15.073], [9.841, 3.915, 15.517], [9.679, 4.178, 22.692], [0.935, 9.757, 20.871], [4.425, 1.785, 20.688], [5.92, 5.094, 15.612], [2.681, 6.988, 22.634], [4.651, 0.529, 16.405], [7.931, 1.78, 20.686], [9.721, 0.491, 18.982], [3.966, 3.195, 17.227], [8.236, 0.722, 16.629], [0.951, 5.947, 16.925], [5.72, 3.192, 15.789], [3.17, 8.362, 14.545], [4.42, 7.033, 20.67], [6.882, 6.847, 15.634], [0.934, 8.28, 22.256], [6.184, 9.426, 22.682], [2.682, 0.376, 21.168], [7.932, 9.753, 20.864], [2.608, 0.942, 18.84], [6.365, 7.802, 17.469], [4.431, 9.757, 20.871], [9.86, 4.64, 17.334], [0.932, 3.033, 22.275], [4.532, 1.363, 18.21], [9.684, 6.983, 22.623], [0.78, 1.74, 18.412], [9.682, 5.614, 21.155], [2.682, 5.62, 21.16], [4.565, 7.093, 18.545], [6.328, 2.571, 17.644], [6.186, 4.18, 22.693], [6.162, 0.456, 19.056], [0.346, 1.14, 16.54], [6.181, 6.986, 22.621], [0.934, 1.785, 20.688], [7.932, 3.031, 22.271], [2.827, 5.873, 18.972], [9.398, 8.338, 18.426], [9.681, 9.424, 22.681], [7.416, 2.782, 14.812], [7.845, 1.496, 18.441], [9.684, 0.37, 21.164], [1.19, 8.532, 16.696], [7.931, 7.027, 20.667], [2.747, 4.752, 17.208], [7.575, 4.426, 13.15], [0.813, 7.363, 18.562], [3.943, 1.53, 12.247], [0.242, 7.093, 14.232], [9.755, 9.675, 16.852], [9.254, 2.944, 18.17], [8.156, 6.323, 14.138], [4.35, 3.115, 14.256], [8.234, 5.835, 16.985], [2.093, 2.916, 13.338]]}, "notes_on_the_results": {"known_limit": "Where our DFT code holds a lanthanide's 4f shell in the core, it uses pslibrary's PAW files with an added f projector. That projector was set by agreement with VASP, so a repeat in VASP isn't wholly independent. "}, "run_times": ["melt and quench of 2 cells with the learned potential PET-MAD, 64 runs (154 atoms): 1,906 to 5,126 s each on 4 vCPUs (AMD EPYC, Intel Xeon).", "r²SCAN relaxation in our DFT code, 128 runs (154 atoms): 114 to 823 s each on 16 vCPUs (AMD EPYC, Intel Xeon).", "HSE06 single point in our DFT code, 4 runs (154 atoms): 477 to 564 s each on 16 vCPUs (AMD EPYC)."]}